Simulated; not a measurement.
{"material": "amorphous Ta₇₆Hf₂₄ oxide", "family": "optical oxide films and glasses", "design": {"base": "Ta", "second": "Hf", "second_percent": 24, "third": null, "third_percent": 0, "fourth": null, "fourth_percent": 0}, "nominal_atomic_percent": {"Hf": 7.1, "O": 70.41, "Ta": 22.49}, "method": "One cell of this glass, which learned potentials quenched from the melt and DFT then relaxed. One cell's values scatter about the glass's. Springs kept the hot anions from pairing. So fast a quench leaves more disorder than a real glass has, and the composition may really crystallise or unmix. VASP then calculated the cells in r²SCAN+rVV10 at one k-point, without spin. A cell counts as relaxed if no force is over 0.15 eV/Å. A learned potential proposes how the ions follow a strain or a field, and directions in which it slides are pinned. That can leave one cell's modulus a fifth too high. The moduli are Voigt's averages, an upper bound. Neighbours are counted within 1.32 times the cation's usual distance to its three nearest anions, and their means are over the cations. The mean bond length averages each kind of bond's median. The formation energy is from the elements' crystals and molecules, whose runs had their own cutoff and k-meshes, with no correction. The electrons' responses are plain r²SCAN's. The spectrum is of independent electrons on a finer mesh, with the empty bands raised by HSE06's shift. Tauc's line is fitted where α is 30,000 to 200,000 per cm, and no gap is given where it ends well below the cells' lowest transitions. The index is at 633 nm, from ε∞ in a finite field, with that spectrum's dispersion.", "check_against_measurements": {"summary": "Against measurements on dense films and bulk glasses of oxides and oxynitrides, this method's mean error, and its root-mean-square error in a change, were: density 1% low and 5% (45 cases); Young's modulus 18% low and 21% (29 cases); index 1% high and 3% (34 cases); dielectric constant κ 3% low and 37% (76 cases); Tauc gap 13% low and 23% (31 cases, and 1 with no value). Over amorphous materials of all sorts, they were 1% high and 2% for 50 bond lengths, and 1% high and 13% for 53 coordination numbers. No formation energy or thermal conductivity was compared.", "properties": {"density": {"bar": "met", "least_change_taken_as_resolved": "12%"}, "Young's modulus": {"bar": "missed, with an error in a change of 21% (23% among films), against a bar of 11% and 64% for predicting no change", "least_change_taken_as_resolved": "26%"}, "refractive index": {"bar": "missed, with an error in a change of 4.1% among films, against a bar of 3.5% and 19% for predicting no change", "least_change_taken_as_resolved": "7%"}, "dielectric constant κ": {"bar": "missed, with an error in a change of 37% (45% among films), against a bar of 15% and 90% for predicting no change", "least_change_taken_as_resolved": "57%"}, "Tauc gap": {"bar": "missed, with an error in a change of 23%, against a bar of 9% and 39% for predicting no change", "least_change_taken_as_resolved": "26%"}, "mean bond length": {"bar": "missed, with an error in a change of 2.7% among films, against a bar of 2% and 22% for predicting no change", "least_change_taken_as_resolved": "4%"}, "mean coordination number": {"bar": "missed, with an error in a change of 13% (15% among films), against a bar of 10% and 69% for predicting no change", "least_change_taken_as_resolved": "17%"}}}, "atoms_in_the_cell": {"Hf": 7, "O": 69, "Ta": 22}, "density_g_per_cm3": 8.165, "youngs_modulus_gpa": 113.166, "mean_coordination": 6.0, "mean_bond_length_angstrom": 2.028, "formation_energy_ev_per_atom": -3.192, "static_dielectric_constant": 16.738, "refractive_index": 2.109, "tauc_gap_ev": 4.826, "bulk_modulus_gpa": 93.094, "shear_modulus_gpa": 43.613, "electronic_dielectric_constant": 4.283, "hse06_gap_between_levels_at_gamma_ev": 4.871, "failures": [], "structure_from_the_learned_potential": {"cubic_cell_side_angstrom": 10.907, "positions_angstrom": {"Hf": [[9.318, 2.476, 5.069], [5.377, 4.583, 0.311], [7.583, 0.451, 10.888], [8.043, 7.233, 10.558], [7.179, 7.633, 4.278], [1.85, 9.537, 8.254], [4.439, 0.909, 8.445]], "O": [[4.694, 2.703, 0.446], [2.183, 5.067, 4.652], [0.522, 10.126, 1.538], [2.406, 5.646, 6.987], [10.168, 4.334, 5.107], [7.223, 9.217, 10.708], [4.855, 4.433, 5.295], [2.832, 10.642, 4.417], [0.283, 2.343, 9.018], [3.243, 8.7, 2.891], [1.428, 5.113, 9.573], [1.188, 9.469, 6.173], [3.107, 2.764, 2.961], [10.339, 3.597, 10.892], [7.639, 1.509, 9.037], [6.164, 8.942, 7.933], [5.408, 2.667, 8.038], [1.094, 2.05, 0.976], [3.438, 0.427, 1.51], [2.543, 7.741, 9.11], [6.821, 9.754, 4.182], [9.084, 3.334, 8.35], [4.23, 5.056, 9.748], [10.389, 5.746, 7.65], [4.151, 6.263, 3.681], [5.375, 3.839, 2.589], [8.392, 7.507, 8.571], [4.549, 6.507, 7.57], [7.666, 2.39, 3.703], [6.135, 7.137, 9.636], [10.503, 2.463, 3.296], [3.868, 5.699, 1.381], [9.521, 7.914, 0.875], [0.129, 9.97, 4.071], [2.901, 2.475, 6.013], [9.423, 0.12, 10.076], [9.36, 4.511, 2.057], [0.128, 8.406, 8.398], [6.881, 3.907, 10.0], [4.42, 8.371, 0.337], [8.97, 8.093, 3.612], [9.34, 9.416, 6.534], [0.367, 1.603, 5.681], [1.71, 10.644, 9.944], [8.617, 10.454, 1.99], [5.145, 1.578, 4.053], [7.185, 5.648, 0.826], [2.876, 2.142, 8.806], [6.869, 5.231, 7.744], [2.827, 7.721, 5.389], [5.674, 0.154, 10.003], [9.073, 0.454, 4.508], [0.796, 7.878, 3.005], [0.011, 7.041, 5.682], [2.735, 0.284, 7.144], [6.109, 7.736, 2.521], [1.477, 4.736, 2.156], [6.271, 0.747, 1.826], [5.611, 7.248, 5.636], [8.12, 2.318, 0.73], [7.474, 3.281, 6.02], [0.795, 3.777, 7.251], [9.108, 1.16, 6.784], [9.219, 5.501, 10.024], [3.904, 9.804, 8.836], [7.189, 5.475, 4.064], [0.297, 0.236, 7.806], [7.999, 7.246, 6.173], [5.151, 0.502, 6.583]], "Ta": [[6.428, 3.875, 4.359], [7.067, 3.4, 8.055], [1.845, 8.95, 4.302], [6.546, 7.123, 7.51], [1.695, 0.337, 0.748], [8.471, 4.141, 0.413], [3.17, 4.641, 3.016], [10.683, 4.371, 9.019], [9.556, 1.314, 8.634], [5.472, 9.069, 9.739], [9.804, 7.704, 7.235], [0.607, 5.271, 5.915], [1.581, 1.921, 7.461], [3.848, 0.998, 5.375], [7.563, 0.291, 3.344], [3.921, 6.194, 5.704], [10.533, 10.698, 5.821], [0.088, 3.474, 1.888], [10.155, 8.808, 2.373], [4.368, 7.538, 2.026], [4.643, 1.797, 2.074], [2.951, 6.009, 8.798]]}}, "structure_relaxed_by_dft": {"cubic_cell_side_angstrom": 10.881, "positions_angstrom": {"Hf": [[9.301, 2.479, 5.051], [5.367, 4.56, 0.325], [7.548, 0.443, 10.851], [8.016, 7.216, 10.536], [7.17, 7.598, 4.261], [1.849, 9.511, 8.214], [4.425, 0.913, 8.423]], "O": [[4.698, 2.665, 0.421], [2.177, 5.07, 4.661], [0.54, 10.08, 1.52], [2.382, 5.641, 6.991], [10.142, 4.335, 5.068], [7.207, 9.199, 10.674], [4.785, 4.41, 5.216], [2.828, 10.644, 4.403], [0.282, 2.344, 9.009], [3.242, 8.707, 2.888], [1.408, 5.119, 9.573], [1.182, 9.461, 6.152], [3.121, 2.72, 3.004], [10.318, 3.585, 10.877], [7.596, 1.493, 9.003], [6.172, 8.934, 7.908], [5.366, 2.672, 8.002], [1.114, 2.052, 0.977], [3.44, 0.406, 1.505], [2.519, 7.733, 9.134], [6.811, 9.704, 4.188], [9.051, 3.314, 8.36], [4.213, 5.036, 9.74], [10.343, 5.739, 7.616], [4.118, 6.281, 3.675], [5.358, 3.826, 2.556], [8.364, 7.495, 8.557], [4.524, 6.515, 7.565], [7.67, 2.395, 3.668], [6.11, 7.114, 9.612], [10.478, 2.423, 3.281], [3.865, 5.673, 1.389], [9.511, 7.876, 0.853], [0.117, 9.94, 4.045], [2.883, 2.501, 6.003], [9.4, 0.119, 10.066], [9.347, 4.51, 2.069], [0.131, 8.397, 8.39], [6.864, 3.894, 9.98], [4.391, 8.347, 0.324], [8.967, 8.024, 3.6], [9.303, 9.419, 6.541], [0.364, 1.609, 5.663], [1.734, 10.64, 9.881], [8.615, 10.386, 2.011], [5.198, 1.595, 4.048], [7.164, 5.635, 0.833], [2.863, 2.148, 8.806], [6.847, 5.216, 7.724], [2.838, 7.727, 5.395], [5.633, 0.157, 9.982], [9.048, 0.459, 4.5], [0.814, 7.837, 2.992], [0.029, 7.058, 5.668], [2.725, 0.306, 7.113], [6.107, 7.711, 2.497], [1.506, 4.708, 2.172], [6.272, 0.721, 1.811], [5.607, 7.205, 5.624], [8.107, 2.3, 0.727], [7.438, 3.268, 6.004], [0.767, 3.777, 7.239], [9.074, 1.181, 6.762], [9.196, 5.492, 10.003], [3.902, 9.761, 8.756], [7.157, 5.444, 4.052], [0.293, 0.25, 7.784], [7.997, 7.23, 6.152], [5.139, 0.509, 6.559]], "Ta": [[6.41, 3.83, 4.345], [7.039, 3.383, 8.045], [1.841, 8.939, 4.284], [6.531, 7.111, 7.491], [1.7, 0.333, 0.728], [8.456, 4.133, 0.425], [3.199, 4.616, 3.043], [10.654, 4.371, 9.006], [9.54, 1.305, 8.614], [5.447, 9.044, 9.712], [9.774, 7.692, 7.219], [0.598, 5.275, 5.901], [1.574, 1.934, 7.451], [3.839, 1.029, 5.353], [7.54, 0.275, 3.339], [3.896, 6.185, 5.702], [10.497, 10.68, 5.797], [0.104, 3.464, 1.895], [10.141, 8.769, 2.361], [4.351, 7.521, 2.026], [4.634, 1.781, 2.063], [2.943, 6.007, 8.8]]}}, "run_times": ["melt and quench on the learned potential PET-MAD-S 1.6 (with VASP's single points, to correct its pressure), 6 runs (98 atoms): 4,081 to 8,309 s each on 4 vCPUs (AMD EPYC, Intel Xeon).", "r²SCAN+rVV10 relaxation in VASP, 6 runs (98 atoms): 339 to 2,217 s each on 16 vCPUs (AMD EPYC, Intel Xeon).", "r²SCAN response to a field in VASP, 4 runs (98 atoms): 1,604 to 3,559 s each on 16 vCPUs (AMD EPYC).", "r²SCAN+rVV10 force constants in VASP, 4 runs (98 atoms): 535 to 992 s each on 16 vCPUs (AMD EPYC, Intel Xeon).", "r²SCAN+rVV10 elastic constants in VASP, 6 runs (98 atoms): 892 to 3,254 s each on 16 vCPUs (AMD EPYC, Intel Xeon).", "HSE06 levels in VASP, 4 runs (98 atoms): 195 to 356 s each on 16 vCPUs (AMD EPYC, Intel Xeon).", "r²SCAN optical spectrum in VASP, 4 runs (98 atoms): 756 to 895 s each on 16 vCPUs (AMD EPYC)."]}